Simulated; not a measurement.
{"formula": "Mg3HgS4", "space_group": "P-43m", "property": "refractive index and optical absorption", "method": {"name": "r²SCAN by independent particles, moved to HSE06's gap, without excitons, local fields, phonons or spin–orbit coupling", "program": "dft", "known_error": "In our tests on 54 crystals with direct gaps over 1.2 eV, it missed the refractive index measured below the gap by 3% on average, while Abbe numbers were about a quarter too high, and absorption near the edge was often only half the measured."}, "notes": ["The onsets share the error of HSE06's gap. In our tests on 150 semiconductors to which it gave 1 to 4 eV, HSE06 missed the measured gap by 0.3 eV on average, and was up to about 1 eV too narrow in ionic ones.", "The remaining notes are on the crystal's structure and ground state.", "The gap in r²SCAN is typically 20 to 30% too narrow, by our tests."], "structure": {"cell": {"a": 5.724}, "sites": [["Mg", "3c", 0, 0.5, 0.5], ["Hg", "1a", 0, 0, 0], ["S", "4e", 0.2587, 0.2587, 0.2587]], "relaxed_in": "r²SCAN", "starting_structure": "a calculated one, made by putting other elements into a structure from the Materials Project or the Crystallography Open Database and relaxing it with the learned potential PET-OMat"}, "values": {"refractive_index_at_long_wavelengths": 2.14, "electronic_permittivity": 4.6, "refractive_index_at_589_nm": 2.26, "abbe_number": 12, "onset_of_direct_absorption_at_1_per_μm_eV": 2.99, "onset_above_band_gap_eV": 0.01, "onset_of_direct_absorption_at_10_per_μm_eV": 3.63, "direct_absorption_at_589_nm_per_μm": 0, "efficiency_of_an_ideal_solar_cell_0.5_μm_thick_by_direct_absorption_percent": 4.6}, "ground_state": {"method": "r²SCAN", "program": "dft", "energy_above_hull_meV_per_atom": 34, "magnetic_order": "none"}, "notes_on_the_results": {"notes": ["Every transition is moved up by 0.58 eV, which makes the least direct gap 2.98 eV, as in HSE06. That is also its band gap.", "The transition across r²SCAN's least direct gap, at Γ, is allowed: its Kane energy 2|p|²/m is 8.10 eV, as a mean over polarisations. That is summed over the 3 transitions within about 0.03 eV of the lowest.", "Up to 10 eV, the mean ε₂, smoothed, has peaks of 5.0 at 4.5 eV, 8.8 at 7.0 eV and 8.4 at 8.9 eV.", "Sunlight (AM1.5G) offers 2.0 mA/cm² above the band gap of 2.98 eV, of which a film 500 nm thick on a mirror, with no reflection at its front, absorbs 1.9. With only the radiative loss of a perfect absorber with that gap, a film's efficiency would be 4.6%."]}, "run_times": {"this_property": ["HSE06 single point with band energies (8 atoms, 54 k-points, bands at 2 k-points): 14 s on 16 vCPUs (AMD EPYC).", "r²SCAN single point with independent-particle optics, 2 runs (8 atoms, 5×5×5 k-mesh): 8 s (1 k-point for the optics, 15 empty bands) and 51 s (36 empty bands) on 4 vCPUs (AMD EPYC).", "Together these used 7.7 vCPU-minutes."]}}